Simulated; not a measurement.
{"formula": "BaYb2CuO5", "space_group": "Pnma", "property": "a calculation that gave no result", "of": "the elastic constants, and the bulk, shear and Young's moduli, in a hybrid", "method": {"name": "small strains in a hybrid, starting from the crystal as relaxed in PBE0", "program": "dft", "in_general": "The crystal is strained slightly along each independent direction, in the hybrid that relaxed it and its own magnetic order. Each cell's atoms are relaxed on a coarse k-mesh, and r²SCAN's change of stress on a fine one corrects for that, except in a magnetic or correlated insulator, or where a strain nearly closes r²SCAN's gap. The moduli are Hill's means at 0 K. The DFT code relaxes the crystal and each strained cell's atoms, and gives the stresses. Our own scripts combine them and fit the constants."}, "notes": ["Its times may leave out other runs that it had begun."], "structure": {"cell": {"a": 12.038, "b": 5.602, "c": 7.085}, "sites": [["Ba", "4c", 0.0961, 0.25, 0.0693], ["Yb", "4c", 0.2126, 0.25, 0.6155], ["Yb", "4c", 0.4265, 0.25, 0.8962], ["Cu", "4c", 0.34, 0.25, 0.2843], ["O", "4c", 0.3999, 0.25, 0.5836], ["O", "8d", 0.0685, 0.5053, 0.6612], ["O", "8d", 0.2282, 0.0031, 0.3573]], "relaxed_in": "PBE0", "starting_structure": "a measured one from the Crystallography Open Database"}, "notes_on_the_results": {"notes": ["The electrons did not reach self-consistency."]}, "run_times": {"this_calculation": ["PBE0 relaxation in a fixed cell for the elastic constants, with its SCF unconverged, 2 runs (36 atoms, 16 k-points, spin-polarised): 2.9 to 4.8 min each on 32 vCPUs (AMD EPYC)."]}}